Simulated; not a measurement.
{"formula": "CuNi2Se3", "space_group": "P2_1/m", "property": "relaxed structure and formation energy", "method": {"name": "r²SCAN+rVV10", "program": "dft", "known_error": "On layered crystals in our tests, it missed measured formation enthalpies by 0.08 eV per atom and volumes by 1.9% on average. Its competing phases and elements may have used any of our builds. Put on one zero, their energies agreed within 0.13 meV per atom in nine of ten, but about one magnetic run in fifty ended in another state."}, "notes": ["A learned potential took the relaxation's first steps, and DFT finished it. No distortion of lower symmetry was looked for, except any that an order of spins or orbitals brings, so the crystal may be unstable against one.", "The hull is built from a list of measured and predicted phases of these elements, in the same method. Most of those were relaxed by a learned potential and then loosely by DFT, which in a few left the potential's cell as it was.", "In our tests the cohesive energies of 22 transition metals missed by 0.4 eV per atom on average, and a compound carries its elements' errors in proportion.", "The states at the Fermi level are averaged over about 0.1 eV.", "A label such as Ni1 counts that element's sites, in the structure's order.", "The formation energy is relative to fcc Cu, ferromagnetic fcc Ni and trigonal Se.", "Our list of phases has no other structure of this formula, so none was compared.", "Without a U, r²SCAN+rVV10 can turn an insulating sulfide or selenide with moments into a metal, as r²SCAN did GaV₄S₈ in our tests, though most such metals had no gap in HSE06 either."], "caution": "Some of these results are doubtful; see the notes after them.", "values": {"formation_energy_eV_per_atom": -0.191, "energy_above_hull_meV_per_atom": 129, "cohesive_energy_eV_per_atom": 3.87, "band_gap_eV": 0.0, "states_at_fermi_level_per_eV_per_atom": 0.66, "unenhanced_sommerfeld_coefficient_mJ_per_K2_per_mol_of_atoms": 1.55, "density_g_per_cm3": 6.52, "volume_Å3_per_atom": 17.73, "magnetic_order": "antiferromagnetic", "kind_of_order_is_decided_in_this_method": true, "net_moment_μB_per_formula_unit": 0.0, "dimensions_of_bonding": 2, "is_polar": false, "nearest_neighbours_Å": {"Ni–Se": 2.27, "Cu–Se": 2.36}, "neighbours": {"Cu": "4 Se (1 at 2.36, 2 at 2.38 and 1 at 2.43 Å), 2 Cu at 2.55 Å and 2 Ni at 2.73 Å [CuSe₄ tetrahedron, angles 93 to 116°]", "Ni1": "4 Se (1 at 2.27, 2 at 2.33 and 1 at 2.45 Å) and 5 Ni (2 at 2.49, 1 at 2.59 and 2 at 2.63 Å) [NiSe₄ tetrahedron, angles 96 to 117°]", "Ni2": "5 Se (1 at 2.42, 2 at 2.48 and 2 at 2.51 Å), 3 Ni (1 at 2.59 and 2 at 2.63 Å) and 2 Cu at 2.73 Å", "Se1": "3 Cu (2 at 2.38 and 1 at 2.43 Å) and 1 Ni at 2.42 Å", "Se2": "5 Ni (2 at 2.33, 1 at 2.45 and 2 at 2.51 Å)", "Se3": "3 Ni (1 at 2.27 and 2 at 2.48 Å) and 1 Cu at 2.36 Å"}, "lowest_mixture_of_other_formulas": [{"formula": "Ni3Se4", "space_group": "Fd-3m", "share_of_atoms": 0.583, "formation_energy_eV_per_atom": -0.378, "structure_is_from": "the Materials Project"}, {"formula": "CuNi2Se4", "space_group": "Fd-3m", "share_of_atoms": 0.292, "formation_energy_eV_per_atom": -0.343, "structure_is_from": "Alexandria"}, {"formula": "Cu", "share_of_atoms": 0.125}], "energy_above_that_mixture_meV_per_atom": 129}, "structure": {"cell": {"a": 6.735, "b": 3.466, "c": 9.32, "beta": 102.09}, "sites": [["Cu", "2e", 0.1053, 0.25, 0.0836], ["Ni", "2e", 0.5616, 0.25, 0.4242], ["Ni", "2e", 0.7132, 0.25, 0.7032], ["Se", "2e", 0.0707, 0.25, 0.8188], ["Se", "2e", 0.2201, 0.25, 0.4764], ["Se", "2e", 0.4595, 0.25, 0.1765]], "relaxed_in": "r²SCAN+rVV10", "before_relaxation": {"source": "a calculated one from the Open Quantum Materials Database", "space_group": "P2_1/m", "cell": {"a": 6.94, "b": 3.482, "c": 9.441, "beta": 103.43}, "sites": [["Cu", "2e", 0.1035, 0.25, 0.0846], ["Ni", "2e", 0.5583, 0.25, 0.4237], ["Ni", "2e", 0.7163, 0.25, 0.7038], ["Se", "2e", 0.07, 0.25, 0.8184], ["Se", "2e", 0.2254, 0.25, 0.4741], ["Se", "2e", 0.4535, 0.25, 0.1773]]}}, "notes_on_the_results": {"notes": ["Through its 4 Se, Cu shares edges with 2 Cu and 2 Ni, and corners with 2 Cu (Cu–Se–Cu 93°) and 2 Ni. Through its 4 Se, Ni1 shares edges with 5 Ni, and corners with 1 Cu and 4 Ni (Ni–Se–Ni 96 to 126°). Through its 5 Se, Ni2 shares edges with 2 Cu and 5 Ni, and corners with 1 Cu and 2 Ni (Ni–Se–Ni 126°).", "The strongest bonds, judged by their lengths, form layers, and the shortest contact between those is Se–Se at 3.54 Å.", "DFT often gives a metal weak moments that the real one lacks, so this one's may not be real."]}, "run_times": {"relaxation_and_ground_state": ["The learned potential PET-OMat, first guess at the structure, which DFT may not use (12 atoms): 9 s on 4 vCPUs (AMD EPYC).", "r²SCAN+rVV10 single point (12 atoms, 48 k-points, spin-polarised): 55 s on 4 vCPUs (Intel Xeon).", "r²SCAN+rVV10 single point, 27 runs (light settings): from 6 s (12 atoms, 210 k-points) to 2.5 min (24 atoms, 120 k-points, spin-polarised) on 16 vCPUs, summing to 29 min.", "r²SCAN+rVV10 relaxation, 5 runs (spin-polarised): from 31 s (12 atoms, 168 k-points, 7 steps) to 3.1 min (24 atoms, 240 k-points, 5 steps) on 16 vCPUs, summing to 9.9 min.", "r²SCAN+rVV10 single point with band energies (24 atoms, 240 k-points, bands at 274 k-points, spin-polarised): 5.2 min on 16 vCPUs (Intel Xeon).", "Together these used 12 vCPU-hours."]}}